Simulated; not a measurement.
{"formula": "BaMg3TiN4", "space_group": "Cm", "property": "phonon spectrum", "method": {"name": "harmonic phonons by finite displacements in r²SCAN", "program": "The DFT code for the forces and phonopy 4.13 for the interpolation, with our own scripts for the force constants and sums", "known_error": "In our tests of r²SCAN on insulators without moments, the highest optical frequency at Γ, without any longitudinal shift, was typically 1.3% from the measured one (91 crystals) and the entropy at 298 K 1.2% (62), with nine in ten within about 6 and 4%, but one soft polar mode was 30% too low."}, "notes": ["The force constants are from frozen waves at 14 distinct wavevectors, on a superlattice that is at least 14 Å across.", "The LO–TO splitting is from Born charges and ε∞ found by perturbation theory with r²SCAN.", "The optical frequencies at Γ are without the shift of the longitudinal modes.", "The sums over the modes are given whether or not the crystal survives to each temperature, and leave out anharmonicity and thermal expansion.", "An instability between the calculated wavevectors could be missed, as could a weak one to a uniform strain.", "The Debye temperature is that of a Debye spectrum with the same mean frequency, and can lie far from the usual one, which rests on the sound waves.", "The dispersion's lines are in the reciprocal axes of the conventional cell, and run from Γ up to the wave that doubles the primitive cell. A point with * is interpolated, which is least sure for the lowest branches, and can make a real mode imaginary. At ζ = 0 the longitudinal modes have their shift for that direction.", "Wavevectors q are in the reciprocal axes of the conventional cell.", "The remaining notes are on the crystal's structure and ground state.", "The gap in r²SCAN is typically 20 to 30% too narrow, by our tests."], "values": {"has_imaginary_modes": false, "highest_frequency_cm-1": 783, "optical_frequencies_at_gamma_cm-1": [88, 124, 135, 183, 228, 245, 263, 290, 305, 316, 327, 344, 412, 445, 459, 480, 484, 496, 521, 538, 556, 572, 636, 751], "highest_longitudinal_frequency_at_gamma_cm-1": 783, "frequencies_at_zone_boundary_cm-1": {"q = (0, 0, 1/2)": [61, 74, 110, 134, 138, 169, 191, 207, 223, 253, 300, 302, 302, 309, 348, 398, 462, 468, 483, 494, 504, 520, 538, 574, 627, 649, 779], "q = (1, 0, 1/2)": [62, 74, 112, 144, 155, 171, 176, 186, 234, 258, 285, 291, 304, 317, 358, 406, 416, 482, 486, 495, 507, 521, 537, 565, 620, 726, 753], "q = (1, 0, 0)": [64, 101, 106, 129, 152, 171, 180, 224, 247, 258, 262, 285, 327, 331, 342, 390, 398, 445, 484, 494, 520, 537, 538, 564, 603, 714, 760], "q = (1/2, 1/2, 1/2)": [86, 93, 122, 182, 194, 230, 234, 246, 260, 304, 315, 335, 354, 359, 390, 397, 433, 434, 441, 498, 518, 546, 557, 566, 594, 651, 734], "q = (1/2, 1/2, 0)": [87, 91, 125, 177, 188, 231, 249, 260, 268, 285, 300, 341, 352, 369, 377, 400, 420, 428, 450, 494, 528, 531, 556, 579, 598, 651, 734]}, "dispersion_cm-1": {"(ζ, 0, 0)": {"ζ = 0": [0, 0, 0, 88, 124, 150, 184, 228, 250, 271, 290, 305, 317, 335, 346, 419, 454, 480, 480, 496, 502, 521, 538, 558, 600, 687, 765], "ζ = 1/2": [58, 69, 97, 115, 126, 178, 198, 200, 230, 256, 276, 297, 321, 328, 356, 411, 424, 467, 482, 496, 519, 520, 537, 557, 608, 697, 763], "ζ = 1": [64, 101, 106, 129, 152, 171, 180, 224, 247, 258, 262, 285, 327, 331, 342, 390, 398, 445, 484, 494, 520, 537, 538, 564, 603, 714, 760]}, "(0, ζ, 0)": {"ζ = 0": [0, 0, 0, 109, 124, 135, 183, 228, 245, 263, 291, 305, 316, 327, 344, 412, 445, 459, 482, 484, 499, 534, 556, 572, 636, 719, 751], "ζ = 1/2": [88, 93, 124, 175, 217, 241, 244, 253, 264, 286, 302, 326, 340, 364, 385, 403, 428, 435, 446, 493, 523, 533, 557, 574, 606, 647, 733], "ζ = 1": [64, 101, 106, 129, 152, 171, 180, 224, 247, 258, 262, 285, 327, 331, 342, 390, 398, 445, 484, 494, 520, 537, 538, 564, 603, 714, 760]}, "(0, 0, ζ)": {"ζ = 0": [0, 0, 0, 88, 126, 144, 185, 228, 263, 267, 290, 305, 317, 344, 351, 413, 450, 462, 480, 492, 496, 521, 538, 564, 631, 657, 780], "ζ = 1/4*": [49, 54, 84, 100, 128, 155, 199, 204, 250, 262, 298, 302, 305, 324, 353, 409, 452, 466, 481, 496, 499, 521, 538, 569, 630, 652, 780], "ζ = 1/2": [61, 74, 110, 134, 138, 169, 191, 207, 223, 253, 300, 302, 302, 309, 348, 398, 462, 468, 483, 494, 504, 520, 538, 574, 627, 649, 779]}}, "density_of_states": {"bin_width_cm-1": 40, "percent_of_modes": [0, 2, 8, 4, 7, 6, 8, 7, 8, 7, 6, 4, 8, 8, 4, 3, 2, 2, 3, 1]}, "mean_frequency_cm-1": 365, "mean_frequency_by_element_cm-1": {"Ba": 101, "Mg": 324, "Ti": 340, "N": 468}, "debye_temperature_of_the_mean_frequency_K": 700, "widest_gap_cm-1": 6, "branch_groups": [{"branches": 25, "range_cm-1": [0, 636], "kinetic_energy_percent": {"N": 41, "Mg": 36, "Ba": 12, "Ti": 11}}, {"branches": 2, "range_cm-1": [642, 783], "kinetic_energy_percent": {"N": 85, "Ti": 11}}], "zero_point_energy_meV_per_atom": 67.9, "vibrational_free_energy_meV_per_atom": {"50 K": 68, "100 K": 66, "200 K": 58, "298 K": 43, "600 K": -39, "1000 K": -204}, "vibrational_entropy_J_per_K_mol_atoms": {"50 K": 1.1, "100 K": 4.1, "200 K": 11.5, "298 K": 18.2, "600 K": 33.2, "1000 K": 45.3}, "isochoric_heat_capacity_J_per_K_mol_atoms": {"50 K": 2.4, "100 K": 6.9, "200 K": 14.7, "298 K": 18.9, "600 K": 23.1, "1000 K": 24.2}, "isochoric_specific_heat_at_298_K_J_per_g_K": 0.542, "mean_on_site_force_constant_N_per_m": {"Ba": 101, "Mg": 170, "Ti": 408, "N": 202}, "rms_displacement_along_one_axis_at_298_K_Å": {"Ba": 0.082, "Mg": 0.074, "Ti": 0.06, "N": 0.076}, "rms_displacement_along_one_axis_at_0_K_Å": {"Ba": 0.037, "Mg": 0.05, "Ti": 0.037, "N": 0.056}, "rms_displacement_by_axis_at_298_K_Å": {"Ba": {"a": 0.084, "b": 0.082, "c": 0.084}, "Mg": {"a": 0.075, "b": 0.07, "c": 0.076}, "Ti": {"a": 0.06, "b": 0.058, "c": 0.058}, "N": {"a": 0.078, "b": 0.071, "c": 0.077}}}, "structure": {"cell": {"a": 11.807, "b": 3.516, "c": 8.434, "beta": 134.28}, "sites": [["Ba", "2a", 0, 0, 0], ["Mg", "2a", 0.1848, 0, 0.5553], ["Mg", "2a", 0.3748, 0, 0.1948], ["Mg", "2a", 0.651, 0, 0.8303], ["Ti", "2a", 0.8204, 0, 0.4572], ["N", "2a", 0.2541, 0, 0.8546], ["N", "2a", 0.4044, 0, 0.6183], ["N", "2a", 0.62, 0, 0.3696], ["N", "2a", 0.7781, 0, 0.1967]], "relaxed_in": "r²SCAN", "starting_structure": "a calculated one, made by putting other elements into a structure from the Materials Project or the Crystallography Open Database and relaxing it with the learned potential PET-OMat"}, "ground_state": {"method": "r²SCAN", "program": "dft", "energy_above_hull_meV_per_atom": 0, "magnetic_order": "none"}, "notes_on_the_results": {"notes": ["The zone's boundary is listed only where a wave doubles the cell. The softest mode there has 97% of its kinetic energy on Ba, and moves the atoms mostly along b. Ba moves furthest."]}, "run_times": {"this_property": ["r²SCAN single point, 37 runs (9 atoms, 192 k-points): 11 to 29 s each on 4 vCPUs, summing to 9.9 min.", "r²SCAN single point, 280 runs: from 6 s (18 atoms, 96 k-points) to 86 s (36 atoms, 48 k-points) on 16 vCPUs, summing to 1.7 h.", "r²SCAN DFPT permittivity and Born charges with their ground state (9 atoms, 144 k-points, further k-points of its own for the field's response): 11 s on 16 vCPUs (AMD EPYC).", "phonopy, phonon spectrum and thermal properties from given force constants (9 atoms): 4 s on 4 vCPUs (AMD EPYC).", "phonopy, phonon density of states from given force constants (9 atoms): 3 s on 4 vCPUs (AMD EPYC).", "phonopy, phonon dispersion from given force constants (9 atoms): 2 s on 4 vCPUs (AMD EPYC).", "Together these used 28 vCPU-hours."]}}